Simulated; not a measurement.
{"formula": "Sr2SnSb4", "space_group": "P-4m2", "property": "plasma frequency and Fermi velocity", "method": {"name": "r²SCAN+rVV10", "program": "The DFT code and BoltzTraP2 26.3.1", "known_error": "In our tests on 28 metals, its plasma frequencies missed the measured ones by 13% in the median and were mostly too high, most of all in the magnets Fe and FeSn, at 1.7 and 2.6 times the measured."}, "caution": "Some of these results are doubtful; see the notes after them.", "structure": {"cell": {"a": 4.417, "c": 11.617}, "sites": [["Sr", "2g", 0, 0.5, 0.2744], ["Sn", "1a", 0, 0, 0], ["Sb", "1c", 0.5, 0.5, 0.5], ["Sb", "1d", 0, 0, 0.5], ["Sb", "2g", 0, 0.5, 0.8443]], "relaxed_in": "r²SCAN+rVV10", "starting_structure": "a calculated one from the Alexandria database"}, "values": {"plasma_frequency_eV": null, "rms_fermi_velocity_1e5_m_per_s": null, "resistivity_times_mean_free_path_1e-16_ohm_m2": null}, "ground_state": {"method": "r²SCAN+rVV10", "program": "dft", "energy_above_hull_meV_per_atom": 63, "magnetic_order": "none"}, "notes_on_the_results": {"notes": ["The sums over the Fermi surface are at 300 K, without spin–orbit coupling. The plasma frequency is Drude's, unscreened. All electrons are taken to have one mean free path λ, which isn't calculated. Correlations that make electrons heavier are left out. The figures below failed a check, so they are only a guide, and aren't given as values.", "The plasma frequency is 4.54 eV in the ab plane and 0.40 along c, with a root mean square of 3.71. The root-mean-square velocity is 8.47 × 10⁵ m/s. On their own k-mesh, these sums have 0.24 states per eV and atom at the Fermi level.", "The resistivity times λ is 28.9 × 10⁻¹⁶ Ω m² in the ab plane and 536 along c, with a harmonic mean of 42.2.", "These figures aren't settled: between the two densest k-meshes that were used, the lowest, the middle and the highest plasma frequency differ by 0.00, 0.65 and 0.65 eV, and their root mean square by 14%.", "These figures fail our check of the slopes at some points, where the interpolated ones are about 12% too shallow."]}, "run_times": {"this_property": ["r²SCAN+rVV10 single point with band energies (7 atoms, 196 k-points, bands at 45 k-points): 24 s on 4 vCPUs (Intel Xeon).", "r²SCAN+rVV10 single point with band energies, 16 runs (7 atoms, 196 k-points): from 8 s (bands at 243 k-points) to 3.5 min (bands at 2,674 k-points) on 16 vCPUs, summing to 13 min.", "BoltzTraP2, band interpolation and Boltzmann transport, 5 runs (7 atoms): from 4 s (4 bands, 45 irreducible k-points) to 26 s (5 bands, 1,440 irreducible k-points) on 4 vCPUs (AMD EPYC), summing to 53 s.", "BoltzTraP2, band interpolation and Boltzmann transport, 2 runs (7 atoms, 5 bands): 89 s (3,927 irreducible k-points) and 10 min (10,695 irreducible k-points) on 32 vCPUs (AMD EPYC).", "Together these used 9.8 vCPU-hours."]}}